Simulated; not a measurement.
{"formula": "Mg3AgZn", "space_group": "Pmmn", "property": "Bader charges", "method": {"name": "r²SCAN, with Bader's analysis of the density", "program": "our DFT code", "known_error": "In our tests on over 100 crystals, our DFT code's and VASP's mean charges of an element differed by 0.01 e in the median, and by about 0.3 e at most, in perchlorates, where our DFT code's match a calculation with all the electrons."}, "notes": ["A Bader charge is not an oxidation state: in a salt it's usually smaller, and in an alloy it also counts how the atoms share the space.", "Our own script averages the atoms' charges, and gives any maximum of the density on a bond between two like atoms of a non-metal or metalloid to those atoms.", "Electrons between the atoms, as in an electride, count as an atom's unless the density has a maximum there."], "values": {"mean_charges_e": {"Mg": 1.44, "Ag": -2.31, "Zn": -2.01}, "mean_basin_volumes_Å3": {"Mg": 8.0, "Ag": 38.7, "Zn": 35.1}}, "structure": {"origin_choice": 2, "cell": {"a": 4.485, "b": 7.855, "c": 5.55}, "sites": [["Mg", "2a", 0.25, 0.25, 0.2469], ["Mg", "4e", 0.25, 0.0573, 0.7523], ["Ag", "2b", 0.25, 0.75, 0.4833], ["Zn", "2b", 0.25, 0.75, 0.0215]], "relaxed_in": "r²SCAN", "starting_structure": "a calculated one from the Alexandria database"}, "ground_state": {"method": "r²SCAN", "program": "our DFT code", "energy_above_hull_meV_per_atom": 55, "magnetic_order": "none"}, "run_times": {"this_property": ["Our DFT code, r²SCAN single point with Bader charges (10 atoms, 450 k-points): 45 s on 4 vCPUs (Intel Xeon)."]}}